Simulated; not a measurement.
{"defect": "a vacancy of O", "passivant": "NH", "place": "0.3 Å into the Si₀.₇₅Ge₀.₂₅ from interface 1, strained Si₀.₇₅Ge₀.₂₅(001) under SiO₂", "stack": "SiO₂ on strained Si₀.₇₅Ge₀.₂₅(001)", "series": ["the passivants of one O vacancy (at O208, a vacancy of O) in a stack of SiO₂ on strained Si₀.₇₅Ge₀.₂₅(001), by the passivant", "NH at the O vacancy of amorphous SiO₂ in a stack of SiO₂ on strained Si₀.₇₅Ge₀.₂₅(001), by its depth at interface 1, strained Si₀.₇₅Ge₀.₂₅(001) under SiO₂", "NH, at the vacancy that O208 leaves in a stack of SiO₂ on Si(001) (model 3), and in stacks of the same bonding, by the channel's share of Ge"], "model": "The clean cell has 208 atoms and is 10.9 × 10.9 Å in the plane. It repeats 18 Å of Si₀.₇₅Ge₀.₂₅ and 12 Å of amorphous SiO₂, with no vacuum. In the plane the Si₀.₇₅Ge₀.₂₅ has r²SCAN's lattice constant of Si (a = 5.444 Å). The alloy is ordered, but its atoms that bond to the film's anions are all Si, and so are those that bear H. Its band edges are those of a 16-atom cell of another order, which in r²SCAN lay within 0.06 eV (about 10% of the gap) of the mean of six random 64-atom ones. The film is one small, fully bonded network of about 2.2 g/cm³, which stands in for the glass. The channel's atoms with one, two and three bonds to O number 2, 5 and 2 at interface 1, and 2, 5 and 0 at interface 2. The cell has the bonds of a model of SiO₂ on Si(001). That is one of 48 networks that were annealed by switching bonds under a model of springs, with six H atoms on chosen sorts of site. The learned potential PET-MAD relaxed the lowest, and r²SCAN chose among eight for a low energy, a clean gap, a small field in the channel and a usual density. The cell was aged until 47 anneals and pushes with PET-MAD proposed nothing that r²SCAN put 0.01 eV lower. r²SCAN then relaxed its atoms and its period. A real interface has many local structures, and this is only one. The disorder of so small a cell leaves a built-in field of about 0.5 V/nm in the film, in HSE06, which shifts its levels with depth. The alloy's order has two planes of pure Si and two of half Ge in turn, which a trend with depth will follow. The three planes beside interface 2 have no Ge.", "method": "Plane-wave PAW DFT in our DFT code, with waves that fade out about a cutoff of 510 eV and end at 561, the one k-point (¼, ¼, ¼) and 0.01 eV of Gaussian smearing. The meta-GGA r²SCAN and the screened hybrid HSE06 each relaxed all the atoms, at a fixed lattice. The learned potential PET-MAD, which knows no charge, relaxed 46 starts of the bare defect and 78 with the passivant, and proposed their forms. Rough neutral single points, and then the relaxed states' orbitals, suggested which charges could be stable with the Fermi level between about -1.6 and 2.5 eV on HSE06's scale below. No charge past ±4 was tried, nor past ±2 in a cell that differs from the clean one only by an O atom or an added H. r²SCAN relaxed the likeliest forms, and any that were built by rule, with the charge +2, +1 or 0 when bare and 0 with the passivant. In each charge that the bare defect or the passivated one held, it also relaxed any new form among the lowest two that another learned potential found from those forms and 32 or more distortions. For the bare and the passivated defect that search had two rounds, whose starts and forms are counted together, repeats included. The second had more and other distortions, and handed up to twice as many forms to r²SCAN. HSE06 relaxed the lowest of them, and further starts. Each charge's lowest state was then solved again with a free spin and a search for lower electronic states. A charge counts only if it stays at the defect, and its periodic images are removed by this study's own solution of Komsa and Pasquarello's model for layered dielectrics. The single points are only of the charges that HSE06 holds. So small a cell can't show a shallow level. A layer's band edges are calculated apart, in the same functional on a k-mesh, and lined up by the potential at its inner atoms. They are the bulk material's, and lack a thin layer's confinement, though a monolayer's are those of the lone sheet. A crystal's have r²SCAN's shift from spin–orbit coupling, which nothing else has, and a glass's lie in the tails of its bands. No energy has vibrations or temperature.", "known_errors": "Against 10 measured activation energies of H₂'s reaction with dangling bonds and of the H's loss, with zero-point terms, HSE06 was 0.35 eV off on average (16% of their size). That missed our marks, but beat predicting no change between like cases. The others' mean misses were: HISS 0.36 eV (17%), r²SCAN 0.39 eV (18%). At the Si and Ge of a channel, its barriers counted from H₂ in the gas were on average 0.33 eV too low (21%), and its energies to free an H atom 0.48 eV too high (18%). Some of the measured barriers count from H₂ dissolved in the oxide, which could move that first error by 0.1 eV (6%) either way. Those are all in Si, SiGe, SiC or SiO₂, and no other material's, passivant's or step's energy was checked. r²SCAN's anharmonic X–H stretches were on average 2.6% from 12 measured ones, some of them on free surfaces. That failed our check, as it did no better between like cases than predicting no change. Against 10 measured levels of dangling bonds at Si and SiC under SiO₂, HSE06 was 0.58 eV off on average (28% of the gap). That failed our check, as it did no better between like cases than predicting no change. On Si its +1/0 levels were on average 0.31 eV too low (28%), and its 0/−1 levels 0.13 eV too high (12%). On SiC those of a C adatom over a second-layer C, which may not be the measured centre, were 2.01 eV too high (62%). Against 46 measured levels of main-group defects in bulk crystals, placed in the middle of such stacks' channels, HSE06 gave a value for 43, and was 0.13 eV off on average (7% of the gap). That missed our marks, but beat predicting no change between like cases. Against 24 measured levels of transition metals placed likewise, HSE06 was 0.18 eV off on average (13% of the gap). That passed our check. Against 9 measured levels in insulators, which are less surely assigned, HSE06 gave a value for 7, and was 0.54 eV off on average (8% of the insulator's calculated gap), mostly too low. That missed our marks, but beat predicting no change between like cases. Against 36 measured valence offsets at insulators, HSE06 was 0.73 eV off on average (36% of their size), mostly too low. That missed our marks, but beat predicting no change between like cases. HSE06's isotropic hyperfine couplings were a median of 22% from 9 measured ones. That missed our marks, but beat predicting no change between like cases. A 4×4 k-mesh moved r²SCAN's formation energies of seven defects by up to 0.03 eV (about 1%) in a stack on Si that is 12 Å wide, and a Si vacancy's by 0.18 eV (about 5%) in one of 11 Å. The search for forms had one round unless the method says two, and it can miss a lower one, above all in a glass. After one round, a harder search put some charge over 0.1 eV lower in r²SCAN in 18 of 70 random defects, by 0.55 eV on average (19% of those formation energies) and up to 1.3. After two, a third round did so in 8 of 50 others, by 0.47 eV on average (23% of those formation energies) and up to 1.0. A state with fewer than two unpaired electrons had our DFT code's light search for lower electronic states, and its standard one lowered none of 180 such states. In 139 defects, VASP's r²SCAN levels on the same structures differed by 0.02 eV on average (0.8% of the first layer's HSE06 gap). In 73 cases drawn at random, a wider search from another seed found a passivated form over 0.1 eV lower in r²SCAN for 21, by up to 3.44 eV (74% of its binding energy). In 69 cases, VASP's r²SCAN binding energy on the same structures differed by 0.03 eV on average (0.5%).", "notes": ["Bare: Other charges were tried only in r²SCAN, which gave none that HSE06 took up. This cell can't show a shallow level.", "With the passivant: No other charge was run, as no form had an orbital at the defect that could take one in that range. This cell can't show a shallow level.", "With the passivant: The defect may have further levels in its own layer's wider gap, since a charge whose orbital lies in the bands of Si₀.₇₅Ge₀.₂₅ can't be kept on it here."], "conventions": "Edges, levels and orbitals count from each functional's own valence edge of Si₀.₇₅Ge₀.₂₅, where that layer comes nearest to the bare defect. A built-in field makes that edge vary with depth, which moves any energy that changes the charge. A binding energy is what it takes to remove the passivant, and a reaction energy is negative where passivation gives energy off. An energy at an edge or at mid-gap has the Fermi level there in Si₀.₇₅Ge₀.₂₅, and each defect in its lowest held charge. Atoms keep their numbers in the clean stack, added ones follow those, and z runs across the layers. Each near atom is at its periodic image nearest the defect, so a bond may cross the cell's edge. An IAO charge is an atom's charge in our DFT code's intrinsic atomic orbitals.", "band_edges_eV": {"HSE06": {"Si₀.₇₅Ge₀.₂₅": {"valence": 0.0, "conduction": 0.91}, "amorphous SiO₂": {"valence": -3.75, "conduction": 3.72}}, "HISS": {"Si₀.₇₅Ge₀.₂₅": {"valence": 0.0, "conduction": 1.17}, "amorphous SiO₂": {"valence": -4.27, "conduction": 4.27}}, "TASK": {"Si₀.₇₅Ge₀.₂₅": {"valence": 0.0, "conduction": 0.84}, "amorphous SiO₂": {"valence": -3.57, "conduction": 4.93}}, "r²SCAN": {"Si₀.₇₅Ge₀.₂₅": {"valence": 0.0, "conduction": 0.57}, "amorphous SiO₂": {"valence": -3.15, "conduction": 3.21}}, "G₀W₀ from HSE06, in the bulk crystal, on HSE06's scale, with no like correction to the defect's levels": {"known_error": "G₀W₀'s edges aren't shown to be better than the hybrids'. It has no vertex terms or vibrations, its gap of Si is 1.41 eV, or 26% over the 1.12 measured at room temperature, and a start from r²SCAN made seven crystals' gaps 6 to 15% narrower.", "Si₀.₇₅Ge₀.₂₅": {"valence": -0.55, "conduction": 0.63}}}, "binding_energy_eV": {"against a free NH radical": {"with both in charge 0": {"HSE06": 6.05, "HISS": 6.25, "r²SCAN": 6.17}, "at the valence edge": {"HSE06": 6.05, "HISS": 6.25, "r²SCAN": 6.17}, "at mid-gap": {"HSE06": 6.05, "HISS": 6.25, "r²SCAN": 6.17}, "at the conduction edge": {"HSE06": 6.05, "HISS": 6.25, "r²SCAN": 6.17}}}, "reaction_energy_at_mid-gap_eV": {"exchanging atoms with N₂ molecules and H₂ molecules": {"HSE06": -2.58, "HISS": -2.95, "r²SCAN": -2.71}, "from NH₃, giving off H₂": {"HSE06": -1.47, "HISS": -1.72, "r²SCAN": -1.72}}, "effect on the gap of Si₀.₇₅Ge₀.₂₅": {"bare, it is neutral across the gap; with the passivant, it is neutral across the gap": ["HSE06", "HISS", "r²SCAN"]}, "lowest_held_charges_as_the_Fermi_level_rises_through_that_gap": {"bare": {"HSE06": ["0"], "HISS": ["0"], "TASK": ["0"], "r²SCAN": ["0"]}, "passivated": {"HSE06": ["0"], "HISS": ["0"], "r²SCAN": ["0"]}}, "charge_transition_levels_eV": {"bare": "No deep level was found.", "passivated": "No deep level was found."}, "agreement_of_the_functionals": {"spread_of_the_binding_energy_at_mid-gap": "0.20 eV, or 3% of HSE06's binding energy", "all_give_the_reaction_with_the_elements_one_sign": true, "all_give_one_effect_on_the_gap": true}, "bare_at_mid-gap_in_HSE06": [{"charge": "0", "net_spin_moment_mu_B": 0, "atoms": [{"atom": "Si99", "bonds_angstrom": {"O190": 1.657, "Si92": 2.364, "Ge91": 2.4, "Si98": 2.597}, "bond_angles_degrees": [99.2, 102.8, 105.1, 107.9, 111.4, 128.0], "iao_charge": 0.58, "iao_charge_in_the_clean_stack": 1.11}, {"atom": "Si98", "bonds_angstrom": {"O203": 1.659, "Ge95": 2.323, "Si90": 2.325, "Si99": 2.597}, "bond_angles_degrees": [97.2, 101.6, 107.9, 109.1, 111.8, 129.1], "iao_charge": 0.58, "iao_charge_in_the_clean_stack": 1.08}], "distances_across_the_defect_angstrom": {"Si99–Si98": 2.6}, "new_bonds_angstrom": {"Si98–Si99": 2.6}, "largest_move_of_a_host_atom_angstrom": {"within 5 Å": 0.28, "beyond": 0.21}, "included_correction_for_periodic_images_eV": 0.0}], "passivated_in_HSE06": [{"charge": "0", "net_spin_moment_mu_B": 0, "atoms": [{"atom": "N209", "bonds_angstrom": {"H210": 1.014, "Si99": 1.718, "Si98": 1.727}, "bond_angles_degrees": [112.8, 113.8, 133.1], "iao_charge": -1.02}, {"atom": "H210", "bonds_angstrom": {"N209": 1.014}, "iao_charge": 0.34}], "new_bonds_angstrom": {"Si98–N209": 1.73, "Si99–N209": 1.72, "N209–H210": 1.01}, "largest_move_of_a_host_atom_angstrom": {"within 5 Å": 0.07, "beyond": 0.06}, "included_correction_for_periodic_images_eV": 0.0, "near_atoms_angstrom": {"N209": [0.01, 0.01, -0.51], "H210": [-0.01, -0.01, 0.51], "Si99": [-1.24, 0.99, -1.17], "Si98": [1.2, -1.02, -1.21], "O190": [-1.97, 1.66, 0.12], "O203": [2.04, -1.67, 0.03], "O200": [1.73, 1.93, 1.5], "O108": [-0.71, -3.01, -0.87], "Si90": [-0.01, -2.63, -2.36], "Si92": [-0.23, 2.54, -2.61], "O166": [-1.41, -0.61, 3.34], "Ge95": [2.74, 0.12, -2.47], "Si105": [2.3, 2.95, 0.33], "Ge91": [-2.83, -0.18, -2.5], "O183": [0.03, 1.68, 3.45], "O157": [0.24, -2.6, 2.94], "Si117": [1.55, 2.09, 3.1], "Si84": [1.24, 1.27, -3.93], "Si126": [-0.7, 0.5, 4.28]}}], "hydrogen's_vibrations_in_r²SCAN": {"charge": "0", "stretches_with_only_that_bond's_atoms_moving_per_cm": [{"bond": "N209–H210", "length_angstrom": 1.016, "with_H": {"harmonic": 3515, "anharmonic_fundamental": 3373}, "with_D": {"harmonic": 2569, "anharmonic_fundamental": 2492}}]}, "higher_forms_with_the_passivant": {"charge 0": {"r²SCAN": [{"eV_higher": 1.16, "net_spin_moment_mu_B": 0, "new_bonds_angstrom": {"Si90–O203": 1.63, "Si98–Si123": 2.4, "Si98–N209": 1.75, "Si99–N209": 1.75, "N209–H210": 1.02}, "broken_bonds_angstrom": {"Si90–Si98": 2.97, "Si123–O203": 3.17}}]}}, "run_times": ["r²SCAN relaxation in our DFT code, 12 runs (207 to 208 atoms): 37 to 390 s each on 16 vCPUs (AMD EPYC, Intel Xeon).", "search of the defect's forms with the learned potential PET-MAD, 4 runs (207 to 209 atoms): 164 to 600 s each on 16 vCPUs (AMD EPYC, Intel Xeon).", "r²SCAN single point with a search for lower states in our DFT code, 2 runs (207 to 208 atoms): 97 to 102 s each on 16 vCPUs (AMD EPYC).", "r²SCAN rough single points on the proposed forms in our DFT code, 9 runs (207 to 209 atoms): 36 to 210 s each on 16 vCPUs (AMD EPYC, AMD EPYC 9755, Intel Xeon).", "relaxations with a learned potential, and not DFT, 4 runs (207 to 209 atoms): 3 to 10 s each on one shared H100.", "HSE06 relaxation in our DFT code (208 atoms): 221 s on 16 vCPUs (AMD EPYC).", "HSE06 single point with a search for lower states in our DFT code, 2 runs (208 to 209 atoms): 34 to 37 s each on one H100.", "HSE06 relaxation in our DFT code (207 atoms): 17 s on one H200.", "HSE06 single point with a search for lower states in our DFT code (207 atoms): 34 s on one H200.", "HISS single point with a search for lower states in our DFT code, 2 runs (207 to 208 atoms): 49 to 58 s each on one H200.", "TASK single point with a search for lower states in our DFT code, 2 runs (207 to 208 atoms): 91 to 122 s each on 16 vCPUs (AMD EPYC, Intel Xeon).", "r²SCAN relaxation in our DFT code, 8 runs (209 atoms): 12 to 21 s each on one H100.", "r²SCAN single point with a search for lower states in our DFT code (209 atoms): 11 s on one H100.", "HSE06 relaxation in our DFT code (209 atoms): 19 s on one H100.", "HISS single point with a search for lower states in our DFT code (209 atoms): 59 s on one H100.", "r²SCAN displacements of hydrogen in our DFT code (209 atoms): 304 s on 16 vCPUs (AMD EPYC 9755)."]}